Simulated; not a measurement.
{"fragment": "Ti(N(CH3)2)2Cl", "formula": "TiC4H12N2Cl", "face": "C54-TiSi₂(131)", "about": "Part of a network of reactions for the thermal atomic layer deposition of TiSi2 on itself. The slab was cut from the crystal at rev-vdW-DF2's lattice (a = 4.805, b = 8.267, c = 8.541 Å), and is 7.5 Å thick, with its lowest 50% of atoms held and Si and Ti outermost. In rev-vdW-DF2 its surface energy is 10% above that of the lowest face that was tried, (111), at chemical potentials midway between those of the film's equilibria with its two neighbouring solids. In rev-vdW-DF2's tests of this slab with Cl, CO and an adatom, a finer k-mesh than the energies' moved an energy of adsorption by up to 0.01 eV (0.8%), a wider cell (where the site was the same) by 0.008 eV (0.5%), and more held layers by 0.01 eV (0.7%), where the percentages are of those energies' mean size. By rev-vdW-DF2's static energies this ending would take up more Si even at the film's Si-poor limit, so a lone fragment here binds to a face that would probably be partly covered. The film is taken to be this form of the crystal, though it may grow in another, or be amorphous.", "method": "Plane-wave PAW DFT. rev-vdW-DF2 made the structures and vibrations, from starts that learned potentials proposed, and r²SCAN+rVV10, optB88-vdW and RPBE are single points on those structures. optB88-vdW is close kin to rev-vdW-DF2, so their agreement shows little, and RPBE has no dispersion, so it binds large fragments too weakly. A star marks what is adsorbed. Each fragment is alone in its cell on a clean face, where a film that grows is crowded and rough. Energies are electronic, with no zero-point energy unless they say so. The slab is Ti24Si48, with its lowest 36 atoms held, in a cell of 1.11 nm² by 25 Å, with a dipole correction. Its k-mesh is 2×2 shifted for structures and 3×3 shifted for energies, which are extrapolated from a Gaussian smearing of 0.2 eV. Each energy had a search for lower electronic states. rev-vdW-DF2's also tested for a magnet, and the other methods have spin only where it found one. Free molecules and solids were relaxed in rev-vdW-DF2 too, in cells and meshes of their own, and each method has one cutoff for them and the slab. Atoms count as bonded within 1.22 times the sum of their covalent radii plus 0.1 Å, and hollows of different stacking aren't told apart. Wavenumbers are with the slab held still, so by the reduced mass the stretch of a bond to one of its atoms is too low, by up to about half where that atom is much the lighter.", "search": "The learned potential PET-MAD relaxed 112 starts, which were made by docking it at random sites. It then tried 96 changes to the lowest. Another learned potential relaxed 144 more starts. DFT relaxed 5 of the proposed structures.", "known_errors": ["Against 9 binding energies of H, O and small molecules on Ru, Rh and Ir, derived from measurements, the mean absolute error was 0.33 eV (29% of the mean size) in rev-vdW-DF2, 0.49 (43%) in r²SCAN+rVV10, 0.33 (29%) in optB88-vdW and 0.29 (25%) in RPBE. In rev-vdW-DF2, all of them were too strong. RPBE's error is mostly that of NH₃ and two alkanes, which it binds too weakly or not at all. In rev-vdW-DF2, 7 differences between them of over 0.2 eV (0.61 on average) were 25% off, and 100% had the right sign. So rev-vdW-DF2 missed our pass mark (0.2 eV and 25%, with differences under 50% off and 85% right in sign). Trends between faces are barely tested. No measured case had a halogen, a precursor or a large ligand, or was on Mo or a compound.", "In all 26 whole reactions that were checked against tabulated enthalpies (of metal halides, carbonyls and RuO₄), all four methods put the way from the gaseous precursor to the film too far uphill, by a mean 1.6 to 1.9 eV a molecule (47% to 57% of the mean size). Their spread doesn't show this error, and how it's shared among the steps is unknown.", "A random 75 early fragments were searched again, about three times as hard and from another seed. In rev-vdW-DF2 that found a state over 0.1 eV lower (3% of a mean formation energy) in 6 of them, by at most 0.8 eV. The larger ones among them had had about 50 to 65 starts on PET-MAD, where later ones have 112."], "first_starts_that_became_something_else_on_PET-MAD": {"Ti(N(CH3)2)Cl* + N(CH3)2*": 2, "Ti(N(CH3)2)2* + Cl*": 1}, "formation_energy_eV": {"reaction": "Ti(solid) + 4 CH4(g) + 2 NH3(g) + HCl(g) → Ti(N(CH3)2)2Cl* + 5.5 H2(g)", "rev-vdW-DF2": -2.15, "r²SCAN+rVV10": -2.08, "optB88-vdW": -2.47, "RPBE": 0.5, "range": "2.97 eV, 165% of their mean size (0.39 eV without RPBE)", "signs": "differ, but only by RPBE's"}, "in_rev-vdW-DF2": {"bonded": "Ti to 3 Si and 2 Ti; N to 1 Ti (×2)", "bonds_to_the_slab_Å": {"Ti1–Si(s)": [2.61, 2.73, 2.83], "Ti1–Ti(s)": [3.04, 3.07], "N6–Ti(s)": [2.12], "N15–Ti(s)": [2.1]}, "own_bonds_Å": {"Ti1–N6": 2.12, "C2–N6": 1.49, "N6–C7": 1.48, "Ti1–N15": 2.1, "C11–N15": 1.49, "N15–C16": 1.48, "Ti1–Cl20": 2.27}, "bader_charge_e": -0.1, "bader_charges_e": {"Ti1": 1.62, "C2": 0.28, "N6": -1.18, "C7": 0.28, "C11": 0.27, "N15": -1.18, "C16": 0.29, "Cl20": -0.6}, "work_function_eV": {"clean": 4.38, "with_it": 4.09}, "d_band_centre_of_the_bonded_atoms_when_clean_eV": 0.95, "largest_move_of_a_slab_atom_Å": 0.18, "wavenumbers_cm-1": "45 55 76 86 112 126 158 166 174 195 199 207 214 244 259 281 294 308 316 377 411 418 476 491 867 874 1000 1009 1061 1063 1069 1074 1111 1115 1188 1193 1379 1383 1403 1406 1409 1418 1423 1426 1429 1437 1441 1450 2876 2881 2891 2894 2932 2934 2948 2951 2983 3010 3016 3018", "poses_and_their_eV_above_it_on_the_structures_mesh": [["Ti to 3 Si and 2 Ti; N to 1 Ti (×2)", 0.0], ["Ti to 3 Si and 2 Ti; N to 1 Ti; Cl to 1 Ti", 0.0], ["Ti to 3 Si and 2 Ti; N to 1 Ti; Cl to 1 Ti", 0.11], ["Ti to 2 Si and 3 Ti; N to 1 Ti (×2)", 0.33], ["Ti to 2 Si and 3 Ti; N to 1 Ti (×2); Cl to 1 Ti", 0.61]], "structure_Å": "Ti1 0.00 0.00 1.72; C2 -2.27 -1.72 2.85; H3 -2.10 -1.44 3.91; H4 -2.90 -0.94 2.40; H5 -2.81 -2.68 2.83; N6 -0.97 -1.84 2.15; C7 -0.10 -2.68 3.00; H8 -0.56 -3.67 3.16; H9 0.88 -2.86 2.53; H10 0.05 -2.21 3.99; C11 2.29 1.72 2.84; H12 1.95 1.65 3.89; H13 3.38 1.94 2.83; H14 1.77 2.57 2.38; N15 2.01 0.46 2.11; C16 2.67 -0.64 2.83; H17 2.25 -0.76 3.85; H18 3.76 -0.44 2.94; H19 2.58 -1.59 2.28; Cl20 -0.87 1.13 3.48; Si(s) 0.92 -1.11 -0.60; Si(s) -1.78 0.11 -0.48; Si(s) -0.16 1.96 0.00; Ti(s) 2.43 0.83 0.08; Ti(s) -1.20 -2.31 0.09"}, "run_times": ["a search for a fragment's poses with the learned potential PET-MAD (92 atoms): 1,216 s on 16 vCPUs (Intel Xeon).", "relaxations with a learned potential, and not DFT (92 atoms): 17 s on one shared H100.", "rev-vdW-DF2 relaxation of a slab, 6 runs (72 to 92 atoms): 31 to 574 s each on 16 vCPUs (AMD EPYC, Intel Xeon).", "rev-vdW-DF2 single point on a slab, with a search for lower electronic states, 4 runs (72 to 92 atoms): 14 to 542 s each on 16 vCPUs (AMD EPYC, Intel Xeon).", "r²SCAN+rVV10 single point on a slab, with a search for lower electronic states, 2 runs (72 to 92 atoms): 104 to 423 s each on 16 vCPUs (AMD EPYC, Intel Xeon).", "optB88-vdW single point on a slab, with a search for lower electronic states, 2 runs (72 to 92 atoms): 31 to 146 s each on 16 vCPUs (AMD EPYC, Intel Xeon).", "RPBE single point on a slab, with a search for lower electronic states, 2 runs (72 to 92 atoms): 40 to 41 s each on 16 vCPUs (Intel Xeon).", "rev-vdW-DF2 force constants of an adsorbate by finite differences in the DFT code, 4 runs (92 atoms): 330 to 953 s each on 16 vCPUs (AMD EPYC, Intel Xeon)."]}